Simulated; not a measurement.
{"formula": "Bi2MnTe4", "space_group": "R-3m", "property": "the electronic and static permittivities, Born charges and optical vibrations at Γ", "method": {"name": "the dielectric response, starting from the crystal as relaxed in PBE", "program": "our DFT code", "run_in": "PBE", "as_run": ["Our DFT code calculated the response to a field and the vibrations at Γ by perturbation theory in PBE, for the relaxed crystal, in its magnetic order and averaged over that order's domains. The k-mesh may be coarse for the vibrations. It wasn't refined further, since a small error in their forces would change the static permittivity by under 4%."], "by_quantity": ["birefringence: PBE, of the electrons alone, at long wavelengths; in size", "refractive index: PBE, of the electrons alone, at long wavelengths"], "in_general": "Perturbation theory gives the electronic permittivity and, except in most magnets, the Born charges. Where it can't take the ground state's functional, another stands in. Harmonic vibrations give the ions' part. Against measurements, r²SCAN's electronic permittivity was typically 5% off (HSE06's 2%), at worst 31% high or 66% low, and the top frequency 3%. Across 120 crystals, r²SCAN's static permittivity was typically 4% off below 20, and 21% above. Our DFT code gives the electrons' response and force constants. A repeat uses VASP. Our own scripts take slopes where runs give only forces or Berry phases, impose symmetry and sum rules, find the modes, and apply Gonze and Lee's formulas."}, "caution": "Some of these results are doubtful; see the notes after them.", "structure": {"cell": {"a": 4.346, "c": 42.772}, "sites": [["Bi", "6c", 0, 0, 0.4194], ["Mn", "3a", 0, 0, 0], ["Te", "6c", 0, 0, 0.1269], ["Te", "6c", 0, 0, 0.298]], "relaxed_in": "PBE", "starting_structure": "a measured one from the Crystallography Open Database"}, "values": {"electronic_permittivity": 20.97, "static_permittivity": 50.7, "refractive_index": 4.579, "birefringence": 0.934, "lowest_optical_vibration_at_Γ_in_cm⁻¹": 25, "highest_vibration_at_Γ_without_the_longitudinal_shift_in_cm⁻¹": 145, "highest_vibration_at_Γ_with_the_longitudinal_shift_in_cm⁻¹": 145}, "notes_on_the_results": {"notes": ["Our DFT code calculated the response to a field and the vibrations at Γ by perturbation theory in PBE, for the relaxed crystal, in its magnetic order and averaged over that order's domains. The k-mesh may be coarse for the vibrations. It wasn't refined further, since a small error in their forces would change the static permittivity by under 4%.", "Electronic permittivity ε∞, with the ions held: 23.71 in the plane of a and b and 15.49 along c, with a mean of 20.97. Well below the gap and above the vibrations, the mean gives a refractive index of 4.579, and the birefringence is 0.934, with the lower index for a field along c. In PBE, whose gaps are usually too narrow, the least direct gap is only 0.89 eV, and spin–orbit coupling is left out, so the index and the figures that follow from it may be far off.", "Born charges in e, as means over directions: Bi +4.78 (principal values +2.26, +6.04 and +6.04), Mn +3.44 (principal values +2.24, +4.03 and +4.03), Te1 −2.74 (principal values −3.72, −3.72 and −0.77), Te2 −3.76 (principal values −4.34, −4.34 and −2.60).", "Static permittivity, with the ions free and the cell held: 66.3 in the plane of a and b and 19.6 along c, with a mean of 50.7. Of the 29.7 that the ions add to the mean, 13.8 comes from the vibration at 90 cm⁻¹ (kinetic energy 56% Te, 27% Mn and 17% Bi) and 13.5 from that at 52 cm⁻¹ (56% Te and 34% Bi). The polar vibrations' mean frequency, weighted by what each adds and taken over inverse squares, is 66 cm⁻¹.", "Optical vibrations at Γ, without the longitudinal shift, in cm⁻¹: 25 (×2), 39, 52* (×2), 66 (×2), 81*, 90* (×2), 102 (×2), 110, 119* (×2), 129*, 144, 145*. Those marked * are infrared-active. The lowest one's kinetic energy is 62% Bi and 38% Te, and the highest one's 38% Te, 33% Bi and 29% Mn. With the field that a long polar wave brings, the highest frequency in any direction is 145 cm⁻¹, and that vibration's kinetic energy is 35% Te, 35% Mn and 30% Bi."], "on_the_method": {"caveats": ["In PBE, whose gaps are usually too narrow, the least direct gap is only 0.89 eV, and spin–orbit coupling is left out, so the index and the figures that follow from it may be far off."]}}, "run_times": {"this_calculation": ["Our DFT code, PBE DFPT Γ-point phonons, permittivity and Born charges with their ground state (14 atoms, 48 k-points, spin-polarised): 78 min on 16 vCPUs (Intel Xeon)."]}}